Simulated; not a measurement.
{"series": "Ions by the loss of OEt from MH2(OEt), in the gas", "what_changes": "the central atom, M", "about": "These values are gathered from the members' own records, and the series may have further members that aren't given here. A pair of members is compared in the methods that have both. The methods disagree on it if two put it in opposite orders, each by more than any stated margin, and it's otherwise too close to tell if one is within that margin. Signs are counted likewise. A percentage is null where the mean size is within the margin. Agreement between methods doesn't show that they're right.", "quantities": [{"quantity": "the threshold at 0 K of dissociative attachment, with the electron on what is lost, in eV", "methods_and_checks": ["A threshold is the least energy that an electron has to bring for the parts at rest, with no barrier or resonance calculated, and a negative one means that the step gives out energy. Single points in PySCF, in a triple-zeta basis with diffuse functions (quadruple zeta for CCSD(T)), on ωB97X-D3(BJ) structures, with a shared spin–orbit shift and, unless the value is vertical, zero-point energy. A member may never have been made. Each ion has the lowest form that any start reached. Other isomers weren't searched for, and may lie lower. Thresholds of attachment aren't checked against measurements."], "members": [{"member": "e⁻ + BH2(OEt) → BH2 + OEt⁻", "ωB97M-V": 4.45, "PBE0-D3(BJ)": 4.31, "r²SCAN-D4": 4.16, "B2GP-PLYP-D3(BJ)": 4.35, "CCSD(T)": 4.37}, {"member": "e⁻ + AlH2(OEt) → AlH2 + OEt⁻", "ωB97M-V": 3.4, "PBE0-D3(BJ)": 3.16, "r²SCAN-D4": 3.13, "B2GP-PLYP-D3(BJ)": 3.35, "CCSD(T)": 3.36}, {"member": "e⁻ + GaH2(OEt) → GaH2 + OEt⁻", "ωB97M-V": 2.38, "PBE0-D3(BJ)": 2.32, "r²SCAN-D4": 2.28, "B2GP-PLYP-D3(BJ)": 2.48, "CCSD(T)": 2.48}, {"member": "e⁻ + InH2(OEt) → InH2 + OEt⁻", "ωB97M-V": 1.74, "PBE0-D3(BJ)": 1.65, "r²SCAN-D4": 1.61, "B2GP-PLYP-D3(BJ)": 1.78, "CCSD(T)": 1.78}, {"member": "e⁻ + SiH2(OEt) → SiH2 + OEt⁻", "ωB97M-V": 2.0, "PBE0-D3(BJ)": 2.24, "r²SCAN-D4": 2.33, "B2GP-PLYP-D3(BJ)": 2.2, "CCSD(T)": 2.07}, {"member": "e⁻ + PH2(OEt) → PH2 + OEt⁻", "ωB97M-V": 1.82, "PBE0-D3(BJ)": 1.7, "r²SCAN-D4": 1.55, "B2GP-PLYP-D3(BJ)": 1.73, "CCSD(T)": 1.73}, {"member": "e⁻ + AsH2(OEt) → AsH2 + OEt⁻", "ωB97M-V": 1.22, "PBE0-D3(BJ)": 1.19, "r²SCAN-D4": 1.09, "B2GP-PLYP-D3(BJ)": 1.24, "CCSD(T)": 1.22}, {"member": "e⁻ + SbH2(OEt) → SbH2 + OEt⁻", "ωB97M-V": 1.11, "PBE0-D3(BJ)": 1.08, "r²SCAN-D4": 1.0, "B2GP-PLYP-D3(BJ)": 1.15, "CCSD(T)": 1.15}], "agreement": {"margin": 0.05, "all methods": {"on_each_member's_sign": {"agree": 8, "disagree": 0}, "on_each_pair's_order": {"agree": 26, "disagree": 1, "too_close_to_tell": 1}}, "PBE0-D3(BJ) against ωB97M-V": {"on_each_member's_sign": {"agree": 8, "disagree": 0}, "on_each_pair's_order": {"agree": 27, "disagree": 0, "too_close_to_tell": 1}, "mean_difference": -0.0588, "mean_absolute_difference_as_percent_of_the_mean_size": 5.2, "mean_absolute_difference_in_changes_between_members_as_percent_of_their_mean_size": 11.6}, "r²SCAN-D4 against ωB97M-V": {"on_each_member's_sign": {"agree": 8, "disagree": 0}, "on_each_pair's_order": {"agree": 26, "disagree": 1, "too_close_to_tell": 1}, "mean_difference": -0.121, "mean_absolute_difference_as_percent_of_the_mean_size": 9.0, "mean_absolute_difference_in_changes_between_members_as_percent_of_their_mean_size": 15.6}, "B2GP-PLYP-D3(BJ) against ωB97M-V": {"on_each_member's_sign": {"agree": 8, "disagree": 0}, "on_each_pair's_order": {"agree": 27, "disagree": 0, "too_close_to_tell": 1}, "mean_difference": 0.02, "mean_absolute_difference_as_percent_of_the_mean_size": 3.5, "mean_absolute_difference_in_changes_between_members_as_percent_of_their_mean_size": 9.2}, "CCSD(T) against ωB97M-V": {"on_each_member's_sign": {"agree": 8, "disagree": 0}, "on_each_pair's_order": {"agree": 27, "disagree": 0, "too_close_to_tell": 1}, "mean_difference": 0.005, "mean_absolute_difference_as_percent_of_the_mean_size": 2.5, "mean_absolute_difference_in_changes_between_members_as_percent_of_their_mean_size": 6.5}}}, {"quantity": "the threshold at 0 K of dissociative ionisation, in eV", "methods_and_checks": ["A threshold is the least energy that an electron has to bring for the parts at rest, with no barrier or resonance calculated, and a negative one means that the step gives out energy. Single points in PySCF, in a triple-zeta basis with diffuse functions (quadruple zeta for CCSD(T)), on ωB97X-D3(BJ) structures, with a shared spin–orbit shift and, unless the value is vertical, zero-point energy. A member may never have been made. Each ion has the lowest form that any start reached. Other isomers weren't searched for, and may lie lower. The check that follows covers only the members that are marked as within it. On 16 measured thresholds of dissociative ionisation (of halomethanes, three hydrides and three carbonyls), ωB97M-V is off by a mean of 0.25 eV (2.1%), which passes the limit of 3% that was set beforehand, as do its trends."], "members": [{"member": "e⁻ + BH2(OEt) → BH2⁺ + OEt + 2 e⁻", "note": "OEt keeps 1 imaginary mode, of up to 64i cm⁻¹, which pushing the atoms that way didn't remove.", "ωB97M-V": 14.15, "PBE0-D3(BJ)": 14.2, "r²SCAN-D4": 14.2, "B2GP-PLYP-D3(BJ)": 14.16, "CCSD(T)": 14.24}, {"member": "e⁻ + AlH2(OEt) → AlH2⁺ + OEt + 2 e⁻", "note": "OEt keeps 1 imaginary mode, of up to 64i cm⁻¹, which pushing the atoms that way didn't remove.", "ωB97M-V": 11.91, "PBE0-D3(BJ)": 11.84, "r²SCAN-D4": 11.91, "B2GP-PLYP-D3(BJ)": 12.02, "CCSD(T)": 12.11}, {"member": "e⁻ + GaH2(OEt) → GaH2⁺ + OEt + 2 e⁻", "note": "OEt keeps 1 imaginary mode, of up to 64i cm⁻¹, which pushing the atoms that way didn't remove.", "ωB97M-V": 10.89, "PBE0-D3(BJ)": 10.82, "r²SCAN-D4": 10.94, "B2GP-PLYP-D3(BJ)": 11.04, "CCSD(T)": 11.14}, {"member": "e⁻ + InH2(OEt) → InH2⁺ + OEt + 2 e⁻", "note": "OEt keeps 1 imaginary mode, of up to 64i cm⁻¹, which pushing the atoms that way didn't remove.", "ωB97M-V": 9.94, "PBE0-D3(BJ)": 9.82, "r²SCAN-D4": 9.9, "B2GP-PLYP-D3(BJ)": 10.03, "CCSD(T)": 10.12}, {"member": "e⁻ + SiH2(OEt) → SiH2⁺ + OEt + 2 e⁻", "note": "OEt keeps 1 imaginary mode, of up to 64i cm⁻¹, which pushing the atoms that way didn't remove.", "ωB97M-V": 12.59, "PBE0-D3(BJ)": 12.64, "r²SCAN-D4": 12.69, "B2GP-PLYP-D3(BJ)": 12.71, "CCSD(T)": 12.83}, {"member": "e⁻ + PH2(OEt) → PH2⁺ + OEt + 2 e⁻", "note": "OEt keeps 1 imaginary mode, of up to 64i cm⁻¹, which pushing the atoms that way didn't remove.", "ωB97M-V": 13.05, "PBE0-D3(BJ)": 13.15, "r²SCAN-D4": 13.21, "B2GP-PLYP-D3(BJ)": 13.14, "CCSD(T)": 13.18}, {"member": "e⁻ + AsH2(OEt) → AsH2⁺ + OEt + 2 e⁻", "note": "OEt keeps 1 imaginary mode, of up to 64i cm⁻¹, which pushing the atoms that way didn't remove.", "ωB97M-V": 12.07, "PBE0-D3(BJ)": 12.14, "r²SCAN-D4": 12.25, "B2GP-PLYP-D3(BJ)": 12.2, "CCSD(T)": 12.23}, {"member": "e⁻ + SbH2(OEt) → SbH2⁺ + OEt + 2 e⁻", "note": "OEt keeps 1 imaginary mode, of up to 64i cm⁻¹, which pushing the atoms that way didn't remove.", "ωB97M-V": 11.29, "PBE0-D3(BJ)": 11.27, "r²SCAN-D4": 11.37, "B2GP-PLYP-D3(BJ)": 11.37, "CCSD(T)": 11.4}], "agreement": {"margin": 0.05, "all methods": {"on_each_member's_sign": {"agree": 8, "disagree": 0}, "on_each_pair's_order": {"agree": 28, "disagree": 0}}, "PBE0-D3(BJ) against ωB97M-V": {"on_each_member's_sign": {"agree": 8, "disagree": 0}, "on_each_pair's_order": {"agree": 28, "disagree": 0}, "mean_difference": -0.00125, "mean_absolute_difference_as_percent_of_the_mean_size": 0.6, "mean_absolute_difference_in_changes_between_members_as_percent_of_their_mean_size": 6.0}, "r²SCAN-D4 against ωB97M-V": {"on_each_member's_sign": {"agree": 8, "disagree": 0}, "on_each_pair's_order": {"agree": 28, "disagree": 0}, "mean_difference": 0.0725, "mean_absolute_difference_as_percent_of_the_mean_size": 0.7, "mean_absolute_difference_in_changes_between_members_as_percent_of_their_mean_size": 5.7}, "B2GP-PLYP-D3(BJ) against ωB97M-V": {"on_each_member's_sign": {"agree": 8, "disagree": 0}, "on_each_pair's_order": {"agree": 28, "disagree": 0}, "mean_difference": 0.0975, "mean_absolute_difference_as_percent_of_the_mean_size": 0.8, "mean_absolute_difference_in_changes_between_members_as_percent_of_their_mean_size": 3.0}, "CCSD(T) against ωB97M-V": {"on_each_member's_sign": {"agree": 8, "disagree": 0}, "on_each_pair's_order": {"agree": 28, "disagree": 0}, "mean_difference": 0.17, "mean_absolute_difference_as_percent_of_the_mean_size": 1.4, "mean_absolute_difference_in_changes_between_members_as_percent_of_their_mean_size": 4.5}}}, {"quantity": "the threshold at 0 K of dissociative attachment, with the electron on what remains, in eV", "methods_and_checks": ["A threshold is the least energy that an electron has to bring for the parts at rest, with no barrier or resonance calculated, and a negative one means that the step gives out energy. Single points in PySCF, in a triple-zeta basis with diffuse functions (quadruple zeta for CCSD(T)), on ωB97X-D3(BJ) structures, with a shared spin–orbit shift and, unless the value is vertical, zero-point energy. A member may never have been made. Each ion has the lowest form that any start reached. Other isomers weren't searched for, and may lie lower. Thresholds of attachment aren't checked against measurements."], "members": [{"member": "e⁻ + BH2(OEt) → BH2⁻ + OEt", "note": "The singlet of BH2⁻ lies too close to its triplet to be sure of its spin. OEt keeps 1 imaginary mode, of up to 64i cm⁻¹, which pushing the atoms that way didn't remove.", "ωB97M-V": 5.72, "PBE0-D3(BJ)": 5.37, "r²SCAN-D4": 5.17, "B2GP-PLYP-D3(BJ)": 5.81, "CCSD(T)": 5.77}, {"member": "e⁻ + AlH2(OEt) → AlH2⁻ + OEt", "note": "OEt keeps 1 imaginary mode, of up to 64i cm⁻¹, which pushing the atoms that way didn't remove.", "ωB97M-V": 3.83, "PBE0-D3(BJ)": 3.63, "r²SCAN-D4": 3.7, "B2GP-PLYP-D3(BJ)": 4.03, "CCSD(T)": 3.9}, {"member": "e⁻ + GaH2(OEt) → GaH2⁻ + OEt", "note": "OEt keeps 1 imaginary mode, of up to 64i cm⁻¹, which pushing the atoms that way didn't remove.", "ωB97M-V": 2.75, "PBE0-D3(BJ)": 2.66, "r²SCAN-D4": 2.68, "B2GP-PLYP-D3(BJ)": 3.01, "CCSD(T)": 2.94}, {"member": "e⁻ + InH2(OEt) → InH2⁻ + OEt", "note": "OEt keeps 1 imaginary mode, of up to 64i cm⁻¹, which pushing the atoms that way didn't remove.", "ωB97M-V": 1.92, "PBE0-D3(BJ)": 1.79, "r²SCAN-D4": 1.79, "B2GP-PLYP-D3(BJ)": 2.06, "CCSD(T)": 2.03}, {"member": "e⁻ + SiH2(OEt) → SiH2⁻ + OEt", "note": "OEt keeps 1 imaginary mode, of up to 64i cm⁻¹, which pushing the atoms that way didn't remove.", "ωB97M-V": 2.57, "PBE0-D3(BJ)": 2.46, "r²SCAN-D4": 2.44, "B2GP-PLYP-D3(BJ)": 2.78, "CCSD(T)": 2.66}, {"member": "e⁻ + PH2(OEt) → PH2⁻ + OEt", "note": "OEt keeps 1 imaginary mode, of up to 64i cm⁻¹, which pushing the atoms that way didn't remove.", "ωB97M-V": 2.14, "PBE0-D3(BJ)": 2.02, "r²SCAN-D4": 1.92, "B2GP-PLYP-D3(BJ)": 2.23, "CCSD(T)": 2.17}, {"member": "e⁻ + AsH2(OEt) → AsH2⁻ + OEt", "note": "OEt keeps 1 imaginary mode, of up to 64i cm⁻¹, which pushing the atoms that way didn't remove.", "ωB97M-V": 1.58, "PBE0-D3(BJ)": 1.49, "r²SCAN-D4": 1.42, "B2GP-PLYP-D3(BJ)": 1.72, "CCSD(T)": 1.66}, {"member": "e⁻ + SbH2(OEt) → SbH2⁻ + OEt", "note": "OEt keeps 1 imaginary mode, of up to 64i cm⁻¹, which pushing the atoms that way didn't remove.", "ωB97M-V": 1.34, "PBE0-D3(BJ)": 1.24, "r²SCAN-D4": 1.22, "B2GP-PLYP-D3(BJ)": 1.51, "CCSD(T)": 1.47}], "agreement": {"margin": 0.05, "all methods": {"on_each_member's_sign": {"agree": 8, "disagree": 0}, "on_each_pair's_order": {"agree": 28, "disagree": 0}}, "PBE0-D3(BJ) against ωB97M-V": {"on_each_member's_sign": {"agree": 8, "disagree": 0}, "on_each_pair's_order": {"agree": 28, "disagree": 0}, "mean_difference": -0.149, "mean_absolute_difference_as_percent_of_the_mean_size": 5.4, "mean_absolute_difference_in_changes_between_members_as_percent_of_their_mean_size": 5.5}, "r²SCAN-D4 against ωB97M-V": {"on_each_member's_sign": {"agree": 8, "disagree": 0}, "on_each_pair's_order": {"agree": 28, "disagree": 0}, "mean_difference": -0.189, "mean_absolute_difference_as_percent_of_the_mean_size": 6.9, "mean_absolute_difference_in_changes_between_members_as_percent_of_their_mean_size": 8.8}, "B2GP-PLYP-D3(BJ) against ωB97M-V": {"on_each_member's_sign": {"agree": 8, "disagree": 0}, "on_each_pair's_order": {"agree": 28, "disagree": 0}, "mean_difference": 0.162, "mean_absolute_difference_as_percent_of_the_mean_size": 5.9, "mean_absolute_difference_in_changes_between_members_as_percent_of_their_mean_size": 4.5}, "CCSD(T) against ωB97M-V": {"on_each_member's_sign": {"agree": 8, "disagree": 0}, "on_each_pair's_order": {"agree": 28, "disagree": 0}, "mean_difference": 0.0937, "mean_absolute_difference_as_percent_of_the_mean_size": 3.4, "mean_absolute_difference_in_changes_between_members_as_percent_of_their_mean_size": 3.7}}}]}